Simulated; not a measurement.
{"formula": "Cu2Fe5(PO4)6", "space_group": "P-1", "property": "magnetic ground state among collinear orders", "method": {"name": "r²SCAN+U (U = 3 eV on Cu and 2.5 eV on Fe)", "program": "dft", "known_error": "On oxides and halides with a U in our tests, it told rightly whether a magnet has a net moment or is an antiferromagnet in 158 of 184, missed measured ordered moments by 0.3 μB on average, and gave an order to 10 of 11 that really have none. Its competing phases and elements may have used one too. Put on one zero, their energies agreed within 0.13 meV per atom in nine of ten, but about one magnetic run in fifty ended in another state."}, "notes": ["The moments are spins alone, and a site's is that within a sphere whose radius is about 0.4 of its atom's shortest bond.", "A label such as Fe1 counts that element's sites, in the structure's order.", "In our tests on ten oxides and oxychlorides of divalent Cu, the gap in r²SCAN with a U missed measured ones by 0.4 eV on average, and was from 1.0 too narrow to 0.4 too wide.", "Where Cu is beyond divalent, the gap and the moments can be false: r²SCAN with a U gave both to LaCuO₃, whose films are paramagnetic metals (Wang et al., arXiv:2504.07369, 2025)."], "caution": "Some of these results are doubtful; see the notes after them.", "structure": {"cell": {"a": 6.274, "b": 7.969, "c": 9.338, "alpha": 105.62, "beta": 107.71, "gamma": 100.93}, "sites": [["Cu", "2i", 0.2591, 0.8053, 0.2704], ["Fe", "1a", 0, 0, 0], ["Fe", "2i", 0.0483, 0.7217, 0.5257], ["Fe", "2i", 0.3849, 0.4516, 0.1178], ["P", "2i", 0.0938, 0.593, 0.8319], ["P", "2i", 0.2352, 0.1475, 0.7723], ["P", "2i", 0.4005, 0.2281, 0.3726], ["O", "2i", 0.0213, 0.1929, 0.6684], ["O", "2i", 0.068, 0.5502, 0.6542], ["O", "2i", 0.1146, 0.7866, 0.9179], ["O", "2i", 0.1226, 0.5349, 0.1625], ["O", "2i", 0.2077, 0.9475, 0.7069], ["O", "2i", 0.2356, 0.2002, 0.9454], ["O", "2i", 0.2487, 0.2748, 0.4676], ["O", "2i", 0.2807, 0.0366, 0.2406], ["O", "2i", 0.3105, 0.5365, 0.9146], ["O", "2i", 0.3622, 0.7588, 0.5056], ["O", "2i", 0.4401, 0.3627, 0.2866], ["O", "2i", 0.4657, 0.2605, 0.7726]], "relaxed_in": "r²SCAN+U (U = 3 eV on Cu and 2.5 eV on Fe)", "starting_structure": "a calculated one from the Materials Project"}, "values": {"magnetic_order": "antiferromagnetic", "kind_of_order_is_decided_in_this_method": true, "net_moment_μB_per_formula_unit": 0.0, "site_moments_μB": {"Cu": [0.74, -0.74], "Fe1": [3.46, -3.46], "Fe2": [3.97, -3.97], "Fe3": [3.92, -3.92], "O5": [0.08, -0.08], "O6": [0.06, -0.06], "O7": [0.09, -0.09], "O8": [0.06, -0.06], "O10": [0.06, -0.06], "O11": [0.12, -0.12]}, "list_of_orders": [{"order": "the ground state's order (spins opposed in all of the Cu–Fe3 pairs at 3.14 Å, all of the Fe3–Fe3 pairs at 3.15 Å, all of the Cu–Fe2 pairs at 3.20 Å, all of the Fe2–Fe2 pairs at 3.33 Å and none of the Cu–Fe1 pairs at 3.48 Å)", "energy_meV_per_magnetic_atom": -16.0}, {"order": "spins opposed in none of the Cu–Fe3 pairs at 3.14 Å, none of the Fe3–Fe3 pairs at 3.15 Å, none of the Cu–Fe2 pairs at 3.20 Å, all of the Fe2–Fe2 pairs at 3.33 Å and none of the Cu–Fe1 pairs at 3.48 Å", "energy_meV_per_magnetic_atom": -15.6}, {"order": "spins opposed in all of the Cu–Fe3 pairs at 3.14 Å, none of the Fe3–Fe3 pairs at 3.15 Å, all of the Cu–Fe2 pairs at 3.20 Å, all of the Fe2–Fe2 pairs at 3.33 Å and none of the Cu–Fe1 pairs at 3.48 Å", "energy_meV_per_magnetic_atom": -15.1}, {"order": "Cu opposed to Fe (spins opposed in all of the Cu–Fe3 pairs at 3.14 Å, none of the Fe3–Fe3 pairs at 3.15 Å, all of the Cu–Fe2 pairs at 3.20 Å, none of the Fe2–Fe2 pairs at 3.33 Å and all of the Cu–Fe1 pairs at 3.48 Å)", "energy_meV_per_magnetic_atom": -4.4}, {"order": "parallel spins", "energy_meV_per_magnetic_atom": 0}]}, "ground_state": {"method": "r²SCAN+U", "program": "dft", "energy_above_hull_meV_per_atom": 0}, "notes_on_the_results": {"notes": ["By their coarse meshes of k-points, the list's energies can be several meV off.", "Spins are opposed in all of the Fe3–Fe3 pairs at 3.15 Å and in all of the Cu–Fe3 pairs at 3.16 Å.", "This is the lowest state found from 77 collinear starts. The list's distances and energies, per Cu or Fe atom, are from rougher runs with fewer k-points, on the structure relaxed from parallel spins. With the two compared states relaxed and with the full k-points, this state lies 16.5 meV per Cu or Fe atom below parallel spins. The list leaves out further states, from −15.0 up.", "The electrons with a U may settle in several states, and this is the lowest that a search found in this cell."]}}